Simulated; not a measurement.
{"formula": "Ba2Cr7O14", "space_group": "R-3m", "property": "magnetocrystalline anisotropy and orbital moments", "method": {"name": "r²SCAN with spin–orbit coupling, by second variation with a local stand-in for r²SCAN's exchange–correlation kernel in the spins' response", "program": "dft", "known_error": "On 20 ferromagnetic metals in our tests, given their measured structures and orders, it had the measured easy direction for 15 and the anisotropy constant within a factor of two for 10, but another order can reverse its sign."}, "notes": ["These values belong to the calculated collinear order, which may well not be the real one, and another order would have others.", "The finest k-mesh has 1,568 points, with 149 empty bands and a smearing of 0.1 eV.", "An element's sites are numbered as they come in the structure.", "The remaining notes are on the crystal's structure and ground state.", "r²SCAN+U can choose the wrong magnetic order, or give one to a crystal that really has none."], "caution": "The crystal's structure or ground state is in some doubt; see the notes after the results.", "structure": {"cell": {"a": 5.783, "c": 27.567}, "sites": [["Ba", "6c", 0, 0, 0.29], ["Cr", "6c", 0, 0, 0.062], ["Cr", "6c", 0, 0, 0.4273], ["Cr", "9d", 0.5, 0, 0.5], ["O", "6c", 0, 0, 0.1291], ["O", "18h", 0.1599, 0.8401, 0.2052], ["O", "18h", 0.1627, 0.8373, 0.6184]], "relaxed_in": "r²SCAN+U (U = 1 eV on Cr)", "starting_structure": "a calculated one from the Materials Project"}, "values": {"anisotropy_constant_MJ_per_m3": null}, "ground_state": {"method": "r²SCAN+U", "program": "dft", "energy_above_hull_meV_per_atom": 33, "magnetic_order": "ferromagnetic", "kind_of_order_is_decided_in_this_method": false}, "notes_on_the_results": {"notes": ["None of the figures below is given as a value, since it is an oxide or a halide that comes out as a metal, which is often false and then spoils the anisotropy.", "Spin–orbit coupling is added to the collinear state by second variation. In r²SCAN the spin moments within atomic spheres are Cr1 1.56, Cr2 2.44, Cr3 2.25 μB. This calculation leaves out the U, so its moments and gap differ from the ground state's. The net spin moment gives μ₀M = 0.79 T.", "The spins come out lying in the plane at right angles to c. Along c they cost 0.0097 meV per magnetic atom more, so K = −0.041 MJ/m³, to within about 0.003 from the k-points and their smearing.", "Orbital moments within atomic spheres, in second variation, with the spins along c and then along a, and positive where parallel to the atom's spin: Cr1 −0.011 and −0.028; Cr2 −0.029 and −0.025; Cr3 −0.025 and −0.027 μB.", "The remaining notes are on the crystal's structure and ground state.", "The magnetic order is undecided, since the lowest states are too close to rank with confidence.", "The ground state's Fermi level lies about 0.3 eV below a gap of about 1.1 eV, with 1 hole between them for every 23 atoms.", "The crystal comes out as a metal with its U, which suits insulators: a U favours moments, and an order of charges or orbitals that would open a gap can be missed."]}, "run_times": {"this_property": ["r²SCAN single point with force-theorem magnetic anisotropy, 2 runs (23 atoms, 196 k-points, spin-polarised): 44 s and 3.5 min (1,568-point k-mesh for the non-self-consistent bands) on 16 vCPUs.", "pymatgen, Ewald sums of magnetic dipoles: 1 s on 4 vCPUs (AMD EPYC).", "Together these used 68 vCPU-minutes."]}}